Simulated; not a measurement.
{"formula": "RbK2PuO5", "space_group": "Immm", "property": "refractive index and optical absorption", "method": {"name": "r²SCAN by independent particles, moved to HSE06's gap, without excitons, local fields, phonons or spin–orbit coupling", "program": "dft", "known_error": "We have no test on magnets, and in our tests on 54 other crystals with direct gaps over 1.2 eV, it missed the refractive index measured below the gap by 3% on average."}, "notes": ["In a magnet one shift for all transitions is crude, and those within an ion's own shell, which colour many such crystals, are missing. With Pu, spin–orbit coupling could lower the edge by anything from almost nothing to about 1.2 eV, and no value from this spectrum is corrected for that. If p, d or f levels of Pu form a band edge, spin–orbit coupling mixes them, which can brighten a weak or forbidden transition, though not one that parity forbids, and can shrink the spread between polarisations. r²SCAN misplaces the f levels of Pu, so the transitions from or to them are unreliable.", "Spin–orbit coupling, which is left out, splits a partly filled f shell, and may change the gap and this spectrum markedly.", "The onsets share the error of HSE06's gap. We have no test on such magnets, and in our tests on four magnetic dioxides of actinides HSE06 missed the measured gap by 0.3 eV on average.", "The remaining notes are on the crystal's structure and ground state.", "A partly filled 5f shell has several states in r²SCAN, and a calculation can end in one that is up to 0.1 eV per atom above the lowest, with another gap and another ranking of the magnetic orders.", "r²SCAN puts the filled 5f levels of plutonium too high and the empty ones too low, so the real gap may be much wider than r²SCAN's, as it was by 1.5 to 2 eV in our tests of three dioxides.", "With spin–orbit coupling a gap in r²SCAN is usually too narrow, so it needn't be nearer the real one than the gap without.", "r²SCAN can choose the wrong magnetic order, or give one to a crystal that really has none."], "caution": "The crystal's structure or ground state is in some doubt; see the notes after the results.", "values": {"refractive_index_at_long_wavelengths": 1.91, "electronic_permittivity": 3.65, "refractive_index_at_589_nm": 1.99, "refractive_index_at_589_nm_by_polarisation": {"along a": 2.02, "along b": 1.97, "along c": 1.99}, "birefringence_at_long_wavelengths": 0.021, "birefringence_at_589_nm": 0.05, "abbe_number": 13, "onset_of_direct_absorption_at_1_per_μm_eV": 3.43, "onset_above_band_gap_eV": 0.15, "onset_of_direct_absorption_at_10_per_μm_eV": 3.56, "direct_absorption_at_589_nm_per_μm": 0, "efficiency_of_an_ideal_solar_cell_0.5_μm_thick_by_direct_absorption_percent": 1.7}, "structure": {"cell": {"a": 4.316, "b": 6.284, "c": 12.192}, "sites": [["Rb", "2a", 0, 0, 0], ["K", "4j", 0.5, 0, 0.2759], ["Pu", "2c", 0.5, 0.5, 0], ["O", "2d", 0.5, 0, 0.5], ["O", "8l", 0, 0.2148, 0.3868]], "relaxed_in": "r²SCAN", "starting_structure": "a calculated one from the Alexandria database"}, "ground_state": {"method": "r²SCAN", "program": "dft", "energy_above_hull_meV_per_atom": 0, "magnetic_order": "antiferromagnetic"}, "notes_on_the_results": {"notes": ["Every transition is moved up by 1.31 eV, which makes the least direct gap 3.29 eV, as in HSE06. That is also its band gap, to within 0.02 eV.", "The transition across r²SCAN's least direct gap is forbidden or nearly so: its Kane energy 2|p|²/m is under 0.01 eV. No transition at that point up to 3.0 eV higher has a mean Kane energy of 1 eV.", "Some polarisation reaches 1 per μm at 3.38 eV, and at 3.60 eV all of them do, a spread of 0.22 eV. By axis, it is first reached at 3.38 eV along a, 3.51 eV along b and 3.60 eV along c.", "Up to 10 eV, the mean ε₂, smoothed by 0.1 eV, has 6 peaks, of which the lowest in energy and the most prominent are 4.2 at 3.7 eV, 5.5 at 7.3 eV, 4.1 at 8.4 eV and 3.4 at 9.1 eV.", "The remaining notes are on the crystal's structure and ground state.", "The ground state's moments on plutonium are the spins alone, without the orbital moments that spin–orbit coupling brings. The real moments on plutonium, and their order, may be quite different, or they may vanish."]}, "run_times": {"this_property": ["HSE06 single point with band energies, 2 runs (18 atoms, 3×3×3 k-mesh, bands at 5 k-points, spin-polarised): 3.4 to 6.7 min each on 16 vCPUs.", "PBEsol+U single point, 2 runs (18 atoms, 8 k-points, spin-polarised): 12 to 13 s each on 4 vCPUs (Intel Xeon).", "PBEsol+U search for the lowest filling of the orbitals (18 atoms, 8 k-points, spin-polarised, light settings): 11 s on 4 vCPUs (Intel Xeon).", "r²SCAN single point with independent-particle optics, 2 runs (18 atoms, 150 k-points, spin-polarised): 54 s (1 k-point for the optics, 53 empty bands) and 13 min (90 empty bands, k·p interpolation between the k-points) on 16 vCPUs.", "Together these used 6.5 vCPU-hours."]}}